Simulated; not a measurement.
{"formula": "Hf2AlB6", "space_group": "P6/mmm", "property": "optical response and colour of a metal", "method": {"name": "r²SCAN", "program": "dft", "known_error": "In our tests on 21 metals, its reflectance near 633 nm missed the measured one by 4 percentage points in the median, but by 19 to 28 in copper, TiN and AuAl₂, and in an earlier test by 38 in VN."}, "notes": ["The spectrum is that of independent particles, without local fields or spin–orbit coupling. The free electrons' damping isn't calculated, but taken as 0.1 eV. The transitions between bands are smeared by 0.1 eV, and their lifetimes, which would smooth peaks and dips, are left out.", "A reflectance is a flat surface's at normal incidence, and the colour is that of its mirror reflection in daylight. They and ε are means over polarisations. The film is free-standing and has that mean ε, and the sunlight is AM1.5G. The sphere is far smaller than the wavelength, and a value for a range is a mean over photon energy. The dip is the lowest clear local minimum from 390 to 750 nm, and its place is only rough.", "The lowest plasmon is taken as the first energy at which ε₁ rises through zero with an ε₂ under 2, or under 5 if that zero is sharp. The strongest peak of energy loss can lie far higher. Over 8 eV ε₁ often grazes zero, so the plasmon can be many eV wide, and another zero could have counted. Its energy hasn't been tested against measurement."], "structure": {"cell": {"a": 5.353, "c": 3.419}, "sites": [["Hf", "2c", "1/3", "2/3", 0], ["Al", "1a", 0, 0, 0], ["B", "6k", 0.3299, 0, 0.5]], "relaxed_in": "r²SCAN", "starting_structure": "a calculated one from the Alexandria database"}, "values": {"unscreened_plasma_energy_of_free_electrons_eV": 5.48, "least_unscreened_plasma_energy_over_polarisations_eV": 5.34, "polarisation_of_plasmon_and_onset": "none, as they are those of the mean ε", "lowest_plasmon_eV": 22.63, "interband_onset_eV": null, "reflectance_percent": {"450 nm": 42, "550 nm": 47, "633 nm": 49, "650 nm": 49}, "permittivity_at_633_nm": {"ε1": 5.4, "ε2": 18}, "dip_in_reflectance": {"wavelength_nm": 460, "reflectance_percent": 42}, "interband_ε2": {"0.5 eV": 7.7, "0.75 eV": 10, "1 eV": 16, "1.25 eV": 16, "1.5 eV": 18, "2 eV": 18, "3 eV": 15, "5 eV": 9.8}, "colour_CIELAB": {"L*": 74, "a*": -1, "b*": 5, "C*": 5}, "sunlight_absorbed_by_an_opaque_piece_percent": 47, "daylight_through_a_10_nm_film_percent": 25, "width_of_hyperbolic_range_eV": 0.0, "absorption_of_a_small_sphere_in_water_um2_per_um3": {"400 to 700 nm": 13, "700 to 1350 nm": 6.8}, "mean_interband_ε2_from_800_to_2500_nm": 14}, "ground_state": {"method": "r²SCAN", "program": "dft", "energy_above_hull_meV_per_atom": 75, "magnetic_order": "none"}, "notes_on_the_results": {"notes": ["The free electrons' plasma energy is 5.48 eV (5.5 across c and 5.3 along c). The mean ε₁ first rises through zero at 1.15 eV, but with an ε₂ of 18 that is too damped to count as a plasmon. The lowest zero that is sharp, or has little loss, is the plasmon at 22.63 eV.", "Up to 8 eV, the mean ε₂ of the transitions between bands has local peaks of 18 at 1.7 eV and 16 at 3.2 eV. It is already over 1 at 0.3 eV, the lowest energy that is looked at, so no onset is given. A clear window, in which it stays under 1 just above the plasmon, is looked for only where the plasmon lies under 5 eV.", "At 633 nm, depending on the polarisation, it reflects 47% across c and 52% along c, a contrast of 5 points.", "The absorption of a small sphere of it in water has no strong, clear peak between 0.5 and 5 eV, but rises to 41 μm² per μm³ by 5 eV. The sphere's plasmon needs ε₁ near −3.5 and a small ε₂.", "From 2.88 eV to 3.75 eV, ε₁ is negative for one polarisation and positive for another, and that is the widest of several such stretches. But to count as hyperbolic it has to be larger in size than ε₂ in both, and no such range is 0.05 eV wide. Within that stretch it comes nearest at 3.44 eV, where ε is 4.1 + 15i across c and −2.9 + 14i along c."]}, "run_times": {"this_property": ["r²SCAN single point with independent-particle optics (9 atoms, 832 k-points, 77 bands, k·p interpolation between the k-points): 53 s on 4 vCPUs (Intel Xeon)."]}}